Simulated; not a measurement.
{"formula": "La2Ni15Cu2", "space_group": "R-3m", "property": "Bader charges", "method": {"name": "r²SCAN, with Bader's analysis of the density", "program": "our DFT code", "known_error": "In our tests on over 100 crystals, our DFT code's and VASP's mean charges of an element differed by 0.01 e in the median, and by about 0.3 e at most, in perchlorates, where our DFT code's match a calculation with all the electrons."}, "notes": ["Sites are numbered by element in the order of the structure's list, and are given only where an element's atoms differ by 0.05 e or more.", "A Bader charge is not an oxidation state: in a salt it's usually smaller, and in an alloy it also counts how the atoms share the space.", "Our own script averages the atoms' charges, and gives any maximum of the density on a bond between two like atoms of a non-metal or metalloid to those atoms.", "Electrons between the atoms, as in an electride, count as an atom's unless the density has a maximum there.", "The remaining notes are on the crystal's structure and ground state.", "r²SCAN can give a metal moments that are too large, or that the real one lacks, and can choose the wrong order."], "structure": {"cell": {"a": 8.367, "c": 12.068}, "sites": [["La", "6c", 0, 0, 0.3434], ["Ni", "9d", 0.5, 0, 0.5], ["Ni", "18f", 0.2884, 0, 0], ["Ni", "18h", 0.1642, 0.8358, 0.1776], ["Cu", "6c", 0, 0, 0.0973]], "relaxed_in": "r²SCAN", "starting_structure": "a calculated one from the Alexandria database"}, "values": {"mean_charges_e": {"La": 1.49, "Ni": -0.2, "Cu": 0.05}, "charges_of_unlike_sites_e": {"Ni1": -0.2, "Ni2": -0.17, "Ni3": -0.24}, "mean_basin_volumes_Å3": {"La": 18.9, "Ni": 12.2, "Cu": 11.4}}, "ground_state": {"method": "r²SCAN", "program": "our DFT code", "energy_above_hull_meV_per_atom": 25, "magnetic_order": "ferromagnetic"}, "run_times": {"this_property": ["Our DFT code, r²SCAN single point with Bader charges (19 atoms, 400 k-points, spin-polarised): 1.9 min on 16 vCPUs (Intel Xeon)."]}}